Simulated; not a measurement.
{"film": "amorphous In₂O₃ (in cells of 150 atoms)", "defect": "one added H", "series": "Added H atoms in amorphous In₂O₃ (in cells of 150 atoms), from site to site", "method": "Plane-wave PAW DFT in our DFT code, at the one k-point (¼, ¼, ¼) and at the film's own fixed lattice. r²SCAN found the structures, with the middle of a smooth cutoff at 330 eV in the searches and then at 540 eV. HSE06, DD-PBE0 and HISS are single points at those structures, at 510 eV. DD-PBE0 has 1/ε∞ = 0.238 of exact exchange, by the film's calculated ε∞, and HISS is a double range-separated hybrid. An even number of electrons was relaxed without spin, and then tested for a lower magnetic state in r²SCAN, but in the hybrids only at saddles with a narrow gap. \"HSE06, relaxed\" is no single point, but has each structure converged again in HSE06. At each charge DFT relaxed starting structures about the site, and for a full shell that stayed there a learned potential proposed more. The lowest form at the site was taken, which needn't be the lowest in the cell. Where hops were searched, it then settled, step by step, into any lower minimum that it reaches with its electrons kept, either over less than 0.2 eV or, if that minimum is no hop away, by a way no higher than its lowest hop. Values are for the settled form unless they say otherwise. H was searched throughout one sphere, of radius 3.5 Å about an O, so its forms lie at different places. At +1 it's a hydroxyl. At −1 it was searched as H⁻ on metal, and separately as a hydroxyl beside two electrons that metals trap within 4.2 Å of the H, and a level takes the lower of those in each method unless it says otherwise. That second search mostly began by drawing two metals together as the O between them made way, or by making room for a lone pair on any Sn, Sb or Ge. It had no learned potential, hops or settling, so how fast its form arises is unknown, and charge 0 wasn't started from it. A formation energy has the Fermi level at the conduction edge, counts O from ½O₂ and H from ½H₂ at rest, and has Kumagai and Oba's correction for a charge's images. A level (q/q′) is the Fermi level at which those charges tie. Levels are counted from the same method's conduction edge in the perfect cell, with its atoms at rest, so a negative one is in the gap and a positive one in the band. That edge is at Γ, from a 2×2×2 mesh. Electrons that spread over more than a quarter of the atoms are the band's, and give no value. Atoms' shares and charges, lengths and harmonic wavenumbers are r²SCAN's. A free energy adds the ideal gas and three modes for each atom that comes or goes, and no other change in the film's vibrations or edges. To see whether the glass itself had relaxed, each full shell's form was undone, with any missing O put back in the best of up to 25 holes. A form one hop away wasn't, and may include such a gain. It's the end of one of the lowest few hops, and others may end lower. A metal counts as bonded to O and to H within 2.65 and 2.45 Å for In. A bond to O is broken or made if it passes that by 0.15 Å on both sides. Coordinates are in Å from the O, the vacant site, the H or the middle of two H.", "film's_making": "The film is modelled by 6 cubic and periodic cells of 150 atoms, with no surface and no hydrogen of their own. They're fully oxidised (In at +3), so no cation dopes them, and they have no carriers. A learned potential cooled each from a melt, at 30 K/ps from 1,900 to 700 K, at no pressure. 6 more of this film's cells were dropped for beginning to crystallise. r²SCAN relaxed the cells to zero pressure, though a cube keeps a shear stress, mostly of 1 to 2 GPa, and aged them: it put a vacancy (neutral, and +2) or a proton at each O, or a hydride beside each metal atom, relaxed, undid that and relaxed again, and kept forms that were over 0.04 eV lower with no O–O or metal–metal bond. A wider search can still find lower ones. A sputtered or ALD film isn't made so, and its structure may differ.", "known_errors": "A random sample of defects was repeated, across some tens of amorphous oxides of In or Sn with various other cations. At the same structures, 34 r²SCAN levels differed in VASP by 0.03 eV, and 70 formation energies by 0.05 (root mean squares; 2 and 4% of the gap). From each method's conduction edge, 136 levels lay on average 0.53 eV higher in r²SCAN than in the RPA with G₀W₀'s edge, and 0.38 higher in HSE06 (20 and 14% of G₀W₀'s gap). DD-PBE0's and HISS's differed from the RPA's by 2 and 4% of it (root mean squares), though their gaps are 19 and 23% wider. None of those was a one-electron level, or that of a hydroxyl's own search. At 16 sites in ten oxides with other cations than In, Ga and Zn, about 50% more starts were added to r²SCAN's search for a hydroxyl at −1. Fourteen kept their energy within 0.05 eV. One came out 0.09 eV higher, and one 0.74 lower, which lowers its level by about a third of r²SCAN's gap. The following tests are of the same methods in amorphous In–Ga–Zn oxides. At 34 sites r²SCAN's search was repeated with twice the effort and another seed. Of their 60 forms, 49 kept their energy within 0.05 eV. Seven came out lower, by up to 0.4 eV (about 30% of r²SCAN's gap), and four higher, by up to 0.75. Forms in five compositions were relaxed again in cells eight times as large, in r²SCAN at the lower cutoff and with no new search. Some bare vacancies then gave their electrons to the band, and fell by 0.4 to 1.5 eV (30% of r²SCAN's gap or more), so the small cell can hold forms that a film wouldn't. They were all three neutral ones whose filled level lay within 0.3 eV of the conduction edge, three of 13 from there to 0.7, and seven of nine at +1 within 0.6, but none of 13 deeper forms. With electrons kept at the defect, 39 levels moved by 0.05 eV (root mean square; 4% of that gap), and 81 formation energies by 0.06, but 20 others, in which more than five atoms move over 0.5 Å, by 0.18 (15%). Those tests were made before the hydroxyl was searched at −1. With about twice the starts its energy stayed within 0.05 eV at 17 of 24 sites, fell at six, by up to 0.3 eV (about 25% of r²SCAN's gap), and rose at one, by 0.4. A site then also starts from the whole cell's other minima, which lowered about one in eight, by a median of 0.3 eV and up to 1.2. Others may be missed by as much. In cells eight times as large, 20 forms with two electrons trapped beside one H were relaxed again too. Five of the nine whose filled level lay over r²SCAN's conduction edge or within 0.3 eV of it gave them to the band, but none of 11 deeper ones. With their electrons kept, their levels moved by 0.05 eV (root mean square; 3% of r²SCAN's gap). With the hydroxyl, 13 r²SCAN levels differed in VASP by 0.02 eV (2% of the gap), and 11 lay on average 0.57 eV over the RPA's, HSE06's 0.36 over, DD-PBE0's 0.04 under and HISS's 0.06 over (19, 12, 1 and 2% of G₀W₀'s gap). The correction for images puts its whole charge at the H, which by a model of two point charges lowers its level by about 0.02 eV.", "lab_check": "Nothing that this method gives for defects in this film has been checked against measurements. Against six measured amorphous oxides with Sn or Mg, HSE06's gaps were on average 31% too narrow, and HISS's and DD-PBE0's 12 and 15% off (root mean squares). What follows is of the same method in oxides of In, Ga and Zn alone. We found no measured thermodynamic level or formation energy of this defect in an amorphous film, so those and their trends with composition are unchecked. r²SCAN and HSE06 make H a shallow donor in crystalline ZnO, In₂O₃ and β-Ga₂O₃, as H or muonium is observed to be, while DD-PBE0 and HISS put its (+1/−1) level 0.3 eV under β-Ga₂O₃'s conduction edge. In dense amorphous InGaZnO₄ each method makes the lowest H⁺ stabler than the lowest H⁻ up to the conduction edge, in all eight cells, and in HSE06 no neutral atom was stable at any of 58 sites, as measured carriers and muons imply. A hydroxyl beside two trapped electrons, which was searched after that check, is stabler than the cell's lowest H⁺ at the edge in one of them in DD-PBE0 and HISS, and in none in r²SCAN or HSE06. With no bar set, H⁻'s filled level there (at the 50 or so sites where it stood out from the valence band) was on average 27% shallower in HSE06 than a measured state that grows with H but may be OH's, and 3 to 6% deeper in HISS and DD-PBE0. Five of hydrogen's harmonic wavenumbers in crystalline ZnO and In₂O₃ were 5.3% from measured ones in r²SCAN (root mean square, with the stretches' anharmonicity taken out), which just misses our bar of 5%. HSE06's gap of amorphous InGaZnO₄ is 21% under measured ones, and DD-PBE0's and HISS's are 8 to 9% over.", "cell": {"atoms": "In60 O90", "side_Å": 12.61, "film's_density_g/cm³": 7.01}, "site": "cell 2, site 144, an O that was chosen at random, apart from its cell's others", "cell's_gap_eV": {"r²SCAN": 0.78, "HSE06": 1.74, "DD-PBE0": 2.32, "HISS": 2.67, "HSE06, relaxed": 1.84}, "calculated_static_permittivity_in_the_correction": 16.6, "charges": [{"charge": "+1", "starting_structures": "58, of which 19 went to another place or bonding", "hydrogen_is": "a hydroxyl", "hydrogen": [{"nearest_O_Å": 0.971, "next_O_Å": 2.58, "between_those_O_Å": 3.12, "nearest_O's_metals": "In at 2.22 Å (5 O), In at 2.24 Å (6 O), In at 2.43 Å (6 O)", "Bader_charge_e": 0.56}], "from_the_chosen_site_Å": 2.69, "film's_change": {"furthest_move": "O by 0.77 Å", "move_over_0.5_Å": "1 O", "bonds_made": "1 In–O"}, "atoms_within_3.5_Å_xyz": "H 0.00 0.00 0.00; O -0.84 -0.21 -0.44; In -2.10 -0.40 1.38; In -0.94 1.60 -1.75; O 1.58 -2.02 0.31; In 0.07 -2.31 -1.24; O 2.26 0.61 1.20; O -0.29 1.59 2.09; In 1.42 -1.06 2.15; O 1.33 -1.01 -2.27; O -0.59 -1.43 2.36; O 0.98 2.65 -1.03; In 1.32 2.55 1.15; In 2.91 -0.88 -0.86; O -2.20 2.39 -0.02", "H's_wavenumbers_cm⁻¹": [3660, 929, 689], "formation_energy_eV": {"r²SCAN": -0.89, "HSE06": -0.8, "DD-PBE0": -0.53, "HISS": -0.47, "HSE06, relaxed": -0.79}, "of_which_the_images'_correction_in_r²SCAN_eV": 0.08, "a_lower_form_one_hop_away": {"hop": "the proton moves to another O", "barrier_in_r²SCAN_eV": 0.42, "formation_energy_eV": {"r²SCAN": -1.83, "HSE06": -1.74, "DD-PBE0": -1.48, "HISS": -1.41, "HSE06, relaxed": -1.7}}, "to_add_for_a_free_energy_eV": {"for its H, against 0.05 bar of H₂": {"100 °C": 0.44}}}, {"charge": "0", "searched_without": "any start from the hydroxyl beside trapped electrons, which with one electron may be a form too, and the lowest", "starting_structures": "2, of which 2 gave electrons to the conduction band", "no_form": "r²SCAN found none here, and the hybrids weren't tried."}, {"charge": "−1", "searched_as": "H⁻ on metal", "starting_structures": "45, of which 8 went to another place or bonding and 14 gave electrons to the conduction band", "hydrogen_is": "H on metal", "hydrogen": [{"nearest_O_Å": 2.267, "its_metals": "In at 1.81 Å (5 O), In at 2.03 Å (5 O)", "Bader_charge_e": -0.45}], "from_the_chosen_site_Å": 2.07, "film's_change": {"furthest_move": "O by 0.94 Å", "move_over_0.5_Å": "1 O", "bonds_made": "1 In–O"}, "atoms_within_3.5_Å_xyz": "H 0.00 0.00 0.00; In 1.40 -1.10 -0.32; In -0.99 0.48 -1.71; O -0.72 0.89 1.96; O -0.14 -1.51 -1.98; O 2.48 0.84 0.18; In -2.21 -0.43 1.45; In 1.42 0.85 2.14; O -2.61 -0.33 -0.66; O -0.83 2.46 -0.83; O 1.10 0.97 -2.33; O 1.59 -1.32 1.86; O -1.24 -2.33 1.32; In 1.54 2.54 -0.88; In -1.08 -2.93 -0.78; In -0.99 2.79 1.35; O 1.16 2.90 1.31; O 0.96 -3.27 -0.04", "H's_wavenumbers_cm⁻¹": [1519, 1111, 682], "highest_filled_Kohn–Sham_level_with_over_8%_on_H,_where_near_or_over_the_valence_edge_eV": {"r²SCAN": -0.72, "HSE06": -1.5, "DD-PBE0": -2.08, "HISS": -2.32, "HSE06, relaxed": -1.59}, "formation_energy_eV": {"r²SCAN": 1.98, "HSE06": 1.82, "DD-PBE0": 1.56, "HISS": 1.38, "HSE06, relaxed": 1.76}, "of_which_the_images'_correction_in_r²SCAN_eV": 0.07, "a_lower_form_one_hop_away": {"hop": "H moves among the metals", "barrier_in_r²SCAN_eV": 1.35, "formation_energy_eV": {"r²SCAN": 1.9, "HSE06": 1.8, "DD-PBE0": 1.53, "HISS": 1.39, "HSE06, relaxed": 1.72}}, "to_add_for_a_free_energy_eV": {"for its H, against 0.05 bar of H₂": {"100 °C": 0.32, "250 °C": 0.44}}}, {"charge": "−1", "searched_as": "a hydroxyl beside two trapped electrons", "starting_structures": "81, of which 77 gave electrons to the conduction band and 2 went to another place or bonding, but the structure given came from the searches for H⁻ and its hops", "hydrogen_is": "a hydroxyl", "hydrogen": [{"nearest_O_Å": 0.973, "next_O_Å": 2.24, "between_those_O_Å": 2.74, "nearest_O's_metals": "In at 2.21 Å (6 O), In at 2.23 Å (6 O), In at 2.41 Å (4 O)", "Bader_charge_e": 0.56}], "trapped_electrons": {"of_the_highest_filled_level": "In with 4 O has 23% (and gains 0.68 e), In with 5 O has 10% (and gains 0.28 e)", "closest_of_those_metals": "In–In at 2.94 Å, against 3.15 in the perfect film"}, "from_the_chosen_site_Å": 2.1, "film's_change": {"furthest_move": "O by 1.05 Å", "move_over_0.5_Å": "2 O", "bonds_broken": "2 In–O", "bonds_made": "1 In–O"}, "atoms_within_3.5_Å_xyz": "H 0.00 0.00 0.00; O -0.06 0.92 -0.32; O 1.48 -0.16 1.68; O -1.98 -1.26 -0.28; In -1.94 0.53 -1.40; In 0.53 1.72 1.68; O 0.47 -1.87 -2.02; In 2.08 -1.79 -0.64; O -1.16 0.77 2.48; O 0.71 -2.80 0.60; In 1.90 1.80 -1.41; In 0.57 -1.85 2.45; O 3.08 0.01 -1.06; In -0.93 -3.02 -0.92; O 2.49 2.19 0.70; O -3.13 1.43 0.33; In -2.88 -1.14 1.59", "H's_wavenumbers_cm⁻¹": [3621, 894, 663], "trapped_electrons'_Kohn–Sham_level_eV": {"r²SCAN": 0.07, "HSE06": -0.34, "DD-PBE0": -0.9, "HISS": -0.74, "HSE06, relaxed": -0.57}, "formation_energy_eV": {"r²SCAN": 1.34, "HSE06": 1.18, "DD-PBE0": 0.93, "HISS": 0.99, "HSE06, relaxed": 1.11}, "of_which_the_images'_correction_in_r²SCAN_eV": 0.05, "to_add_for_a_free_energy_eV": {"for its H, against 0.05 bar of H₂": {"100 °C": 0.44}}, "relaxed_at_+1,_in_r²SCAN_at_the_lower_cutoff": {"over_the_form_given_at_+1_eV": 0.68, "film's_furthest_atom_from_its_first_place_Å": 0.48}}], "level_(+1/−1)_from_the_conduction_edge_eV": {"r²SCAN": 1.12, "HSE06": 0.99, "DD-PBE0": 0.73, "HISS": 0.73, "HSE06, relaxed": 0.95}, "that_level_with_each_form_at_−1_eV": {"searched as H⁻ on metal": {"r²SCAN": 1.44, "HSE06": 1.31, "DD-PBE0": 1.04, "HISS": 0.92, "HSE06, relaxed": 1.28}, "searched as a hydroxyl beside two trapped electrons": {"r²SCAN": 1.12, "HSE06": 0.99, "DD-PBE0": 0.73, "HISS": 0.73, "HSE06, relaxed": 0.95}}, "that_level_with_the_lower_forms_one_hop_away_eV": {"r²SCAN": 1.59, "HSE06": 1.46, "DD-PBE0": 1.2, "HISS": 1.2, "HSE06, relaxed": 1.41}, "stable_charge_at_the_conduction_edge,_before_any_hop": {"r²SCAN": "+1", "HSE06": "+1", "DD-PBE0": "+1", "HISS": "+1", "HSE06, relaxed": "+1"}, "those_methods_agree_on_it": true, "notes": ["In the second form at −1, in r²SCAN, the highest filled level lies over the conduction edge or within 0.3 eV of it, so in a larger cell the band may take its electrons."], "note_on_the_runs": "A run of rough relaxations has up to four, with the time of all and the steps of the longest.", "run_times": ["rough r²SCAN relaxations of a search, in our DFT code, 56 runs (150 to 151 atoms): 46 to 2,019 s each on 4 vCPUs (AMD EPYC, Intel Xeon).", "relaxations with a learned potential, and not DFT, 2 runs (151 atoms): 3 to 5 s each on one shared H100.", "r²SCAN relaxation and single point, in our DFT code, 5 runs (150 to 151 atoms): 140 to 334 s each on 8 vCPUs (AMD EPYC, Intel Xeon).", "single points in HSE06, DD-PBE0, HISS, with the search for lower states, in our DFT code, 3 runs (151 atoms): 588 to 1,566 s each on 16 vCPUs (AMD EPYC, Intel Xeon).", "HSE06 relaxation and single point, in our DFT code, 3 runs (151 atoms): 346 to 706 s each on 16 vCPUs (AMD EPYC, Intel Xeon).", "r²SCAN force constants by finite differences, in our DFT code, 3 runs (151 atoms): 133 to 398 s each on 8 vCPUs (AMD EPYC).", "the molecule H₂ in each method, in our DFT code (2 atoms): 105 s on 8 vCPUs (AMD EPYC).", "single points in HSE06, DD-PBE0, HISS, with the search for lower states, in our DFT code (150 atoms): 45 s on one H100.", "HSE06 relaxation and single point, in our DFT code (150 atoms): 25 s on one H100.", "single points in r²SCAN, HSE06, DD-PBE0, HISS, with the search for lower states, in our DFT code (150 atoms): 3,987 s on 32 vCPUs (Intel Xeon).", "single points in HSE06, with the search for lower states, in our DFT code (150 atoms): 543 s on 32 vCPUs (AMD EPYC)."]}